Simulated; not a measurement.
{"formula": "Pr3Si2O7Cl3", "space_group": "P2_1", "property": "electronic permittivity and Born charges", "method": {"name": "HSE06 perturbation theory, with the ions held, on the structure from r²SCAN", "program": "our DFT code", "known_error": "In our tests of HSE06 on 19 crystals without moments, the electronic permittivity was typically 2% from the measured one, and at worst 35% too low, but no tested crystal had 4f in the core."}, "notes": ["The indices and the reflectance, at normal incidence, hold well below the gap and above the vibrations, and the polarisability is by Clausius and Mossotti's relation. A single permittivity is a mean over directions, and the single index and the reflectance follow from the mean electronic permittivity. The principal indices are listed lowest first, and the birefringence is their spread.", "Tensors have x along a and y in the plane of a and b, and a Born tensor is that of the atom at its site's listed position, with a row for each direction of the field. An element's sites are numbered in the structure's order.", "The structure's stability wasn't tested in HSE06.", "The remaining notes are on the crystal's structure and ground state.", "Pr is calculated as trivalent, with its 4f electrons held in the core, so their moment and levels are left out. Its PAW file is pslibrary's, regenerated with an added f projector that was set by agreement with VASP.", "Pr's filled 4f level can really lie above the anions' bands, and narrow the gap greatly.", "The gap in r²SCAN is usually too narrow, unless a real 4f level lies inside it."], "caution": "Some of these results are doubtful; see the notes after them.", "values": {"electronic_permittivity": 3.44, "refractive_index": 1.86, "principal_refractive_indices": [1.839, 1.855, 1.874], "birefringence": 0.035, "reflectance_below_the_gap": 0.09, "electronic_polarisability_Å3_per_formula_unit": 25.8, "electronic_permittivity_tensor": [[3.51, 0, -0.01], [0, 3.38, 0], [-0.01, 0, 3.44]], "born_charges_e": [{"site": "Pr1", "mean": 4.11, "tensor": [[4.26, -0.04, -0.11], [-0.04, 3.95, 0.17], [-0.16, 0.18, 4.12]]}, {"site": "Pr2", "mean": 4.03, "tensor": [[4.07, -0.03, 0.07], [-0.03, 3.78, 0.4], [0.05, 0.39, 4.22]]}, {"site": "Pr3", "mean": 4.05, "tensor": [[3.96, -0.36, 0.14], [-0.38, 4.37, -0.12], [0.21, -0.15, 3.81]]}, {"site": "Si1", "mean": 3.24, "tensor": [[3.06, -0.32, -0.04], [-0.13, 3.47, -0.42], [-0.16, -0.07, 3.2]]}, {"site": "Si2", "mean": 3.34, "tensor": [[3.36, -0.04, -0.17], [-0.05, 2.97, 0.16], [0.07, -0.06, 3.7]]}, {"site": "O1", "mean": -2.16, "tensor": [[-2.11, -0.05, 0.06], [0.02, -2.3, -0.11], [0.01, 0, -2.07]]}, {"site": "O2", "mean": -2.12, "tensor": [[-1.79, 0.2, -0.3], [0.15, -3.0, -0.21], [-0.33, -0.36, -1.56]]}, {"site": "O3", "mean": -2.19, "tensor": [[-1.96, -0.15, -0.06], [-0.16, -2.29, -0.18], [-0.11, -0.08, -2.32]]}, {"site": "O4", "mean": -1.98, "tensor": [[-1.4, -0.09, -0.05], [-0.14, -1.7, 0.73], [-0.07, 0.71, -2.85]]}, {"site": "O5", "mean": -2.12, "tensor": [[-2.65, -0.32, -0.02], [-0.31, -1.32, 0.16], [-0.09, 0.09, -2.38]]}, {"site": "O6", "mean": -2.17, "tensor": [[-1.98, -0.32, 0.22], [-0.28, -2.3, -0.76], [0.24, -0.72, -2.22]]}, {"site": "O7", "mean": -2.11, "tensor": [[-2.51, 0.13, 0.2], [0.12, -2.07, 0.29], [0.22, 0.21, -1.74]]}, {"site": "Cl1", "mean": -1.31, "tensor": [[-1.37, -0.07, 0.04], [-0.04, -1.67, -0.31], [0.12, -0.29, -0.88]]}, {"site": "Cl2", "mean": -1.31, "tensor": [[-1.46, -0.08, 0.07], [-0.05, -1.0, 0.36], [0.07, 0.36, -1.47]]}, {"site": "Cl3", "mean": -1.32, "tensor": [[-1.48, -0.04, -0.06], [-0.05, -0.9, 0.3], [-0.06, 0.33, -1.57]]}]}, "structure": {"cell": {"a": 5.329, "b": 12.132, "c": 7.968, "beta": 110.73}, "sites": [["Pr", "2a", 0.1115, 0, 0.0802], ["Pr", "2a", 0.1755, 0.4775, 0.4697], ["Pr", "2a", 0.3562, 0.7539, 0.7977], ["Si", "2a", 0.2208, 0.1629, 0.4351], ["Si", "2a", 0.4303, 0.0507, 0.8166], ["O", "2a", 0.0445, 0.5943, 0.6925], ["O", "2a", 0.129, 0.289, 0.4026], ["O", "2a", 0.2238, 0.9479, 0.8035], ["O", "2a", 0.2559, 0.1224, 0.638], ["O", "2a", 0.2834, 0.5132, 0.1929], ["O", "2a", 0.4429, 0.112, -0.002], ["O", "2a", 0.47, 0.1253, 0.3759], ["Cl", "2a", 0.0152, 0.755, 0.0048], ["Cl", "2a", 0.2871, 0.8781, 0.4425], ["Cl", "2a", 0.3754, 0.3817, 0.8332]], "relaxed_in": "r²SCAN", "starting_structure": "a measured one from the Crystallography Open Database"}, "ground_state": {"method": "r²SCAN", "program": "our DFT code", "energy_above_hull_meV_per_atom": 1, "magnetic_order_without_4f_moments": "none"}, "notes_on_the_results": {"notes": ["The field's k-mesh was a little too coarse. So HSE06's response is corrected by two thirds of the change that r²SCAN shows from that mesh to a converged one, since HSE06's electronic permittivity changed by about that share in our tests. Uncorrected, the mean electronic permittivity is 3.42."]}, "run_times": {"this_property": ["Our DFT code, HSE06 single point (30 atoms, 6 k-points): 48 s on 16 vCPUs (AMD EPYC).", "Our DFT code, HSE06 DFPT permittivity and Born charges with their ground state (30 atoms, 6 k-points): 10 min on 16 vCPUs (Intel Xeon).", "Our DFT code, r²SCAN DFPT permittivity and Born charges with their ground state, 2 runs (30 atoms): 58 s (6 k-points) and 6.9 min (24 k-points, 96-point k-mesh for the field's response in a reduced basis) on 16 vCPUs (Intel Xeon).", "Together these used 5.1 vCPU-hours."]}}